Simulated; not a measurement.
{"property": "binding of a point defect to a dislocation", "host": "GaP", "host_structure": "zinc-blende", "dislocation": "90° Shockley partial", "burgers_vector": "1/6⟨112⟩, 2.23 Å long", "line": "⟨110⟩", "glide_plane": "{111}", "core": "P core", "form": "glide set, with the double-period reconstruction", "defect": "Mn in place of Ga", "series": ["Substitutes for Ga, and its vacancy, at the 90° Shockley partial (P core; double period) in GaP, by defect", "Mn in place of Ga at the dislocations of GaP, by dislocation"], "definition": "The defect's energy in the perfect crystal less that at its best place found at the core, each over the same cell without it, so that a positive value means attraction. The defect is defined by the atoms added and removed, and may take any shape. The main value has the Fermi level at the middle of each method's own gap, and on each side the charge that HSE06 makes stable there, among those found. The cores' own bands keep their filling.", "cell": "A periodic cell of 576 atoms, 15.4 Å long along the line, has two straight dislocations of opposite sign, joined by a ribbon of intrinsic stacking fault. Each lies 19 Å from the nearest other, and the cell was strained to cancel its mean stress, except along the line. The two cores are chemically unlike, and can carry opposite charges, which shifts each one's electrostatic potential. One dislocation takes the defect.", "method": "Plane-wave PAW DFT in our DFT code, at 0 K, with no vibrations or spin–orbit coupling. Every run has a cutoff of 330 eV (the middle of its fade, and below the program's default for many elements) and Gaussian smearing of 0.01 eV. r²SCAN relaxed the structures, at its own lattice. The values in HSE06 and a dielectric-dependent r²SCAN hybrid (10.7% exact exchange, which is 1/ε∞ in r²SCAN) are single points on those. Each supercell's energy follows our DFT code's search for lower electronic states, magnetic ones included. The reference is a perfect supercell of 576 atoms with the same length along the line. Forces are under 0.02 eV/Å, at the k-point (¼, ¼, ¼). Charged cells have Kumagai and Oba's correction, with r²SCAN's static permittivity (a mean of 11.4), and the two cells are aligned by the potential at the atoms farthest from the cores. A charge counts only where our own test finds its carriers bound to the defect, and not spread through the cell or along a core. A carrier that only a hybrid's own relaxation would trap is missed.", "search": "At the core the learned potential PET-OMat made 65 relaxations, from unlike sites and from random leaps. At each charge of the main search another learned potential relaxed 45 starts. DFT relaxed 13 structures: the lowest of those and some sites picked for their strain or bonding, and at other charges its own lowest. The perfect crystal was searched likewise, with 6 in DFT.", "known_errors": "This kind of calculation missed its small check against measurements. In Si, r²SCAN binds neutral O 44% and neutral B 90% more strongly than measured, and neutral Au 53% more weakly, though measurements average over sites. A weaker check of sites, mostly against images of nitride alloys, passed with 9 of 10: in eight cases in GaN, AlN and diamond (four from one experiment) r²SCAN puts the solute on the observed side of the core, as its size alone would, and in GaN it picks the dislocation that gathers more Al, but not the one that gathers more Mg. Binding energies in other hosts, and the charge levels, are unchecked. In 15 repeats, a cell with 1.8 times the atoms changed r²SCAN's binding by 0.025 eV (3%) on average, and by up to 0.08 eV (20%) for a charged dopant in GaAs. In 5, a longer line changed it by 0.016 eV (1%) on average. In 29 random cases, two searches from different seeds, one twice as wide and neither with exchanges of atoms, gave main values within 0.05 eV in 25. For a vacancy and an interstitial in SiC they differed by 0.6 and 0.7 eV (19 and 66%). In 6 cases the energy at some charge differed by over 0.1 eV, so the other charges and the levels are less sure. On 67 bindings in 14 semiconductors, r²SCAN in VASP differed by 0.024 eV (2%) on average, and at most by 0.18 eV (43%), for Cu in InP. That leaves out five in which VASP ended in another spin state, and those in which it gave no value. In 58 tests of r²SCAN, PBEsol and RPBE on small cells, these settings gave forces within 0.5% of those at 600 eV with the default cores.", "doubts": ["A charged defect's binding here includes the electrostatic potential of a charged line, which depends on the distance to the other core, and in a real crystal on its screening.", "Some of these results are doubtful; see the notes after them."], "charge": {"at_the_core": -1, "in_the_perfect_crystal": -1}, "binding_energy_eV": {"r²SCAN": 0.84, "HSE06": 0.9, "dielectric-dependent r²SCAN hybrid": 0.89}, "agreement": "All find attraction. They span 0.06 eV, or 7% of their mean size.", "by_charge": {"+2": {"r²SCAN at the core": "not calculated", "r²SCAN in the perfect crystal": "4 P at 2.36 Å, 2.0 μB, and metastable, as freeing carriers to a band gains 0.14 eV"}, "+1": {"r²SCAN at the core": "not calculated", "r²SCAN in the perfect crystal": "4 P at 2.36–2.37 Å, 3.0 μB"}, "0": {"r²SCAN at the core": "leaves holes in a band", "r²SCAN in the perfect crystal": "4 P at 2.38 Å, 4.0 μB"}, "−1": {"r²SCAN at the core": "4 P at 2.41–2.48 Å, 5.0 μB", "r²SCAN in the perfect crystal": "4 P at 2.40 Å, 5.0 μB", "binding_eV": {"r²SCAN": 0.84, "HSE06": 0.9}}, "−2": {"r²SCAN at the core": "4 P at 2.41–2.49 Å, 4.0 μB, but not stable while the clean core is neutral, so the core itself may hold these carriers", "r²SCAN in the perfect crystal": "leaves electrons in a band"}, "−3": {"r²SCAN at the core": "4 P at 2.41–2.49 Å, 5.0 μB, but not stable while the clean core is neutral, so the core itself may hold these carriers", "r²SCAN in the perfect crystal": "not calculated"}}, "charge_levels": {"about": "Transitions between the charges that count, in eV above the perfect crystal's valence edge, so with no shallow, hydrogen-like ones. HSE06 has only the charges that r²SCAN makes stable, or nearly so, in or near its gap, at the core or in the crystal. The core's are given only within the window in which the clean core stays neutral, as judged by the clean array's bands and by opening a bond to trap two carriers. Here it's narrowed by a deeper trap, which separate runs found by relaxing a guest's charged form without the guest.", "r²SCAN": {"crystal's_gap": 1.85, "in_the_perfect_crystal": {"+1/0": 0.01, "0/−1": 0.26}, "window": [0.45, 0.92], "at_the_core": "none found", "binding_eV_with_the_Fermi_level_at_the_window's_ends": [0.84, 0.84]}, "HSE06": {"crystal's_gap": 2.23, "in_the_perfect_crystal": {"0/−1": 0.23}, "window": [0.52, 1.25], "at_the_core": "none found", "binding_eV_with_the_Fermi_level_at_the_window's_ends": [0.9, 0.9]}}, "structures_in_r²SCAN": {"about": "Of the main states. Atoms are given in Å from the guest, with z along the line, and at the core y normal to {111}. The crystal's nearest neighbours are 2.36 Å apart. A Löwdin charge depends on its basis, and suits only a comparison of the two places.", "clean_core": {"period_ang": 7.71, "in_7.71_ang_of_line": {"rings_of_3_4_5_or_7_atoms": {"5": 4, "7": 8}, "atoms_without_their_four_usual_neighbours": {"P bonded to 3 Ga and 1 P": 4}}, "shortest_and_longest_bonds_ang": {"Ga–P": [2.29, 2.49], "P–P": [2.25, 2.25]}, "least_and_greatest_bond_angle_deg": [93, 133]}, "at_the_core": {"ang_from_the_core's_middle": 0.9, "side": "away from the extra half-plane (stretched)", "clean_site's_Voronoi_volume_percent_over_the_crystal's": 4.0, "clean_site's_neighbours": {"P": 4}, "electron's_potential_energy_at_the_clean_site_over_the_far_atoms'_eV": -0.59, "nearest_atoms": "4 P at 2.41–2.48 Å", "ang_off_its_site": 0.12, "host_atoms_that_moved_over_0.3_bonds": 0, "Lowdin_charge_e": 1.07, "moment_added_to_the_cell_muB": 5.0, "guest's_Hirshfeld_moment_muB": 4.31, "charge_correction_eV": 0.06, "atoms": ["Mn 0.00 0.00 0.00", "P 1.34 -0.97 -1.76", "P -2.16 -0.92 -0.61", "P 0.68 2.30 -0.47", "P -0.07 -1.02 2.26", "Ga -0.44 3.06 1.45", "Ga -3.27 -0.05 1.24", "P 3.42 -1.00 -0.88", "Ga 0.52 -3.29 1.65", "P -2.79 2.30 1.37", "P -2.15 -1.02 3.07", "Ga -0.44 3.09 -2.39", "Ga -3.03 -0.04 -2.56", "Ga 1.36 -0.01 3.78", "Ga 0.77 -3.25 -2.27", "Ga -2.54 -3.22 -0.56", "Ga 1.40 -0.01 -3.96", "P 0.80 2.30 3.43"]}, "in_the_perfect_crystal": {"nearest_atoms": "4 P at 2.40 Å", "ang_off_its_site": 0.0, "host_atoms_that_moved_over_0.3_bonds": 0, "Lowdin_charge_e": 1.06, "moment_added_to_the_cell_muB": 5.0, "guest's_Hirshfeld_moment_muB": 4.25, "charge_correction_eV": 0.06, "atoms": ["Mn 0.00 0.00 0.00", "P 1.13 -0.80 -1.95", "P 1.13 -0.80 1.95", "P 0.00 2.40 0.00", "P -2.26 -0.80 0.00", "Ga 0.02 -0.02 -3.85", "Ga 0.02 -0.02 3.85", "Ga -3.35 -0.02 -1.91", "Ga -1.10 3.16 -1.91", "Ga -3.34 -0.02 1.91", "Ga -1.10 3.16 1.91", "Ga 2.21 3.16 0.00", "Ga -2.24 -3.13 0.00", "Ga 3.33 -0.02 -1.94", "Ga 1.13 -3.13 -1.94", "Ga 3.33 -0.02 1.94", "Ga 1.13 -3.13 1.94"]}}, "notes_on_the_results": {"doubts": ["In r²SCAN the clean cell would itself take up charge at that Fermi level, so the neutral line isn't the true reference there."]}, "run_times": ["r²SCAN relaxation of the host alone in the dipole's cell, with a search for lower electronic states, in our DFT code (576 atoms): 44 s on one H200.", "a search of a defect's sites and shapes, with the learned potential PET-OMat, 2 runs (576 atoms): 99 to 170 s each on 16 vCPUs (AMD EPYC, Intel Xeon).", "r²SCAN relaxation of the defect in the dipole's cell, with a search for lower electronic states, in our DFT code, 13 runs (576 atoms): 89 to 167 s each on one H100.", "relaxations with a learned potential, and not DFT, 10 runs (576 atoms): 4 to 9 s each on one shared H100.", "r²SCAN relaxation of the host after the guest has left, in the dipole's cell, with a search for lower electronic states, in our DFT code, 2 runs (576 atoms): 45 to 71 s each on one H100.", "HSE06 single point of the defect in the dipole's cell, with a search for lower electronic states, in our DFT code, 3 runs (576 atoms): 185 to 225 s each on one H100.", "HSE06 single point of the host alone in the dipole's cell, with a search for lower electronic states, in our DFT code (576 atoms): 79 s on one H200.", "r²SCAN relaxation of carriers that the clean core traps, in the dipole's cell, with a search for lower electronic states, in our DFT code, 2 runs (576 atoms): 50 to 233 s each on one H100.", "HSE06 single point of carriers that the clean core traps, in the dipole's cell, with a search for lower electronic states, in our DFT code (576 atoms): 93 s on one H100.", "dielectric-dependent r²SCAN hybrid single point of the defect in the dipole's cell, with a search for lower electronic states, in our DFT code (576 atoms): 274 s on one H100.", "dielectric-dependent r²SCAN hybrid single point of the host alone in the dipole's cell, with a search for lower electronic states, in our DFT code (576 atoms): 105 s on one H200.", "r²SCAN relaxation of the host alone in the perfect supercell, with a search for lower electronic states, in our DFT code (576 atoms): 35 s on one H200.", "r²SCAN relaxation of the defect in the perfect supercell, with a search for lower electronic states, in our DFT code, 2 runs (576 atoms): 87 to 110 s each on one H100.", "r²SCAN relaxation of the defect in the perfect supercell, with a search for lower electronic states, in our DFT code, 4 runs (576 atoms): 66 to 100 s each on one H200.", "HSE06 single point of the defect in the perfect supercell, with a search for lower electronic states, in our DFT code, 4 runs (576 atoms): 196 to 309 s each on one H200.", "HSE06 single point of the host alone in the perfect supercell, with a search for lower electronic states, in our DFT code (576 atoms): 79 s on one H200.", "dielectric-dependent r²SCAN hybrid single point of the defect in the perfect supercell, with a search for lower electronic states, in our DFT code (576 atoms): 192 s on one H200.", "dielectric-dependent r²SCAN hybrid single point of the host alone in the perfect supercell, with a search for lower electronic states, in our DFT code (576 atoms): 112 s on one H200."]}